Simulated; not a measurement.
{"formula": "CsGeClF2", "space_group": "P2_1/m", "property": "spin–orbit splittings at the band edges", "method": {"name": "r²SCAN with spin–orbit coupling", "program": "dft", "known_error": "In our tests on 11 semiconductors with no atom heavier than tellurium, r²SCAN's split-off energies were typically 5% under the measured ones (in Carrier and Wei, arXiv:cond-mat/0403409), while its gaps are usually too narrow, and its spin splittings have had only one test against measurement (Sakano et al., arXiv:1205.3005)."}, "notes": ["The bands, and so the gap, were made self-consistent with spin–orbit coupling, with no atom moved.", "The crystal has an inversion, which with time reversal keeps every level twofold, so no band's spins are split.", "Coordinates of k are in the reciprocal axes of the conventional cell.", "The remaining notes are on the crystal's structure and ground state.", "The gap of a halide in r²SCAN+rVV10 is typically 25 to 35% too narrow, by our tests."], "values": {"r²SCAN_gap_without_the_coupling_eV": 3.9, "r²SCAN_gap_with_the_coupling_eV": 3.89, "valence_top_at": "near k = (0.5, 0, −0.25)", "conduction_bottom_at": "zone-boundary point k = (0.5, 0, −0.5)", "valence_spin_splitting_meV": 0, "valence_spin_splitting_coefficient_α_eV_Å": 0, "conduction_spin_splitting_meV": 0, "conduction_spin_splitting_coefficient_α_eV_Å": 0}, "structure": {"cell": {"a": 5.467, "b": 6.236, "c": 7.655, "beta": 106.78}, "sites": [["Cs", "2e", 0.1891, 0.25, 0.331], ["Ge", "2e", 0.3873, 0.25, 0.8763], ["Cl", "2e", 0.815, 0.25, 0.8552], ["F", "4f", 0.2933, 0.0385, 0.7033]], "relaxed_in": "r²SCAN+rVV10", "starting_structure": "a calculated one, made by putting other elements into a structure from the Materials Project or the Crystallography Open Database and relaxing it with the learned potential PET-OMat"}, "ground_state": {"method": "r²SCAN+rVV10", "program": "dft", "energy_above_hull_meV_per_atom": 61, "magnetic_order": "none"}, "notes_on_the_results": {"notes": ["Without the coupling, neither edge is a threefold level that lies clear of the other bands, so no split-off energy is given."]}, "run_times": {"this_property": ["r²SCAN single point, 2 runs (10 atoms): 6 s (40 k-points) and 33 s (144 k-points) on 4 vCPUs.", "r²SCAN single point with band energies (10 atoms, 40 k-points, bands at 99 k-points): 7 s on 16 vCPUs (Intel Xeon).", "r²SCAN single point with band energies, 2 runs (10 atoms, 40 k-points): 7 s (bands at 15 k-points) and 10 s (bands at 26 k-points) on 4 vCPUs (AMD EPYC).", "r²SCAN+SOC single point with band energies (10 atoms, 40 k-points, with a search for the band edges over many further k-points): 16 s on 16 vCPUs (Intel Xeon).", "Together these used 9.9 vCPU-minutes."]}}